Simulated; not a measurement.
{"formula": "SrCa12Mg6", "space_group": "R-3", "property": "orbital make-up of the electronic states", "method": {"name": "r²SCAN, with Löwdin's projections of the states", "program": "our DFT code", "known_error": "In our tests on 61 crystals, our DFT code and VASP agreed within 0.05 eV on a centre and 1 point on a share nine times in ten, but another choice of orbitals often changes a share by 10 to 60% of itself, and typically moves a centre by 0.1 eV, or by 0.3 for an early metal's d and 0.7 for a metal's p."}, "notes": ["Our DFT code projects the states on free atoms' orbitals, made orthogonal by Löwdin's method, and our own script averages over energy, so counts and shares are approximate."], "caution": "The crystal's structure or ground state is in some doubt; see the notes after the results.", "structure": {"cell": {"a": 12.207, "c": 16.17}, "sites": [["Sr", "3a", 0, 0, 0], ["Ca", "18f", 0.0272, 0.1928, 0.8113], ["Ca", "18f", 0.0515, 0.8377, 0.413], ["Mg", "18f", 0.0258, 0.4341, 0.6992]], "relaxed_in": "r²SCAN", "starting_structure": "a calculated one from the Alexandria database"}, "values": {"shares_at_the_fermi_level_percent": null}, "ground_state": {"method": "r²SCAN", "program": "our DFT code", "energy_above_hull_meV_per_atom": 86, "magnetic_order": "none"}, "notes_on_the_results": {"notes": ["This analysis names no shell of its elements.", "A run for this analysis departs from the ground state's: a moment differs by 0.20 μB. So one of the two isn't converged, or they are in different states. For that reason its figures, which follow, don't count as the crystal's values. States at the Fermi level, per eV and per atom of each element: Sr 4d 1.103 and Ca 3d 0.856. So the states there are 6% Sr 4d, 59% Ca 3d and 34% in other orbitals. The d shells of Sr and Ca are wide enough to take in part of their neighbours' states, so their shares can be too high. All the states, of both spins, per eV and atom: 0.911 at the Fermi level. Below it they average 0.853 over 0.3 eV and 0.665 over 1.5 eV, and above it 1.012 and 1.084. Within 1.5 eV of the Fermi level, and averaged over about 0.1 eV, that density is highest (1.26) at +0.90 eV. It is lowest (0.48) at −1.40 eV.", "The remaining notes are on the crystal's structure and ground state.", "No moments are counted, by the atomic spheres and the net moment, but the run that gives the ground state's energy is spin-polarised, which the real crystal may not be. Its spin density's absolute value adds up to 0.06 μB per atom. Other results here may be for a state without spin."]}, "run_times": {"this_property": ["Our DFT code, r²SCAN single point with density of states, 4 runs (19 atoms, 8×8×8 k-mesh for the density of states, spin-polarised): from 2.0 min (4×4×4 k-mesh) to 8.2 min (6×6×6 k-mesh) on 16 vCPUs, summing to 19 min."]}}